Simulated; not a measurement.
{"formula": "Fe4CoSi", "space_group": "P4/mmm", "property": "magnetocrystalline anisotropy and orbital moments", "method": {"name": "r²SCAN with spin–orbit coupling, in the projected form, by second variation, summed by tetrahedra", "program": "dft", "known_error": "On 20 ferromagnetic metals in our tests, given their measured structures and orders, it had the measured easy direction for 16 and the anisotropy constant within a factor of two for 10, but another order can reverse its sign. r²SCAN has no unique form for spins that can tilt. On 60 random magnets with small cells, in the DFT code but with smearing, older PAW data and coarser k-meshes, the spin–orbit part in its multicollinear form, which we trust less, differed from the projected form's by a median of 21%, and had the other sign for 6. In the projected form, second variation came within 10% of self-consistent runs for 56 of the 58 of those that had both."}, "notes": ["The anisotropy is for 0 K, and includes the dipolar energy. We haven't tested the orbital moments against measurements.", "The remaining notes are on the crystal's structure and ground state.", "r²SCAN puts the magnetic metals Cr, Fe and Co too low in energy beside many of their compounds, so one that has been made can seem unstable, most of all where that element is among its competing phases.", "r²SCAN can give a metal moments that are too large, or that the real one lacks, and can choose the wrong order."], "caution": "The crystal's structure or ground state is in some doubt; see the notes after the results.", "structure": {"cell": {"a": 2.846, "c": 8.261}, "sites": [["Fe", "2g", 0, 0, 0.3391], ["Fe", "2h", 0.5, 0.5, 0.1703], ["Co", "1a", 0, 0, 0], ["Si", "1d", 0.5, 0.5, 0.5]], "relaxed_in": "r²SCAN", "starting_structure": "a calculated one from the Alexandria database"}, "values": {"anisotropy_constant_MJ_per_m3": -1.88, "anisotropy_energy_meV_per_magnetic_atom": -0.16, "easy_plane_at_right_angles_to": "c", "direction_is_clear_of_the_k_point_error": true, "orbital_moments_μB": {"spins along c": {"Fe1": 0.036, "Fe2": 0.047, "Co": 0.065}, "spins along a": {"Fe1": 0.049, "Fe2": 0.048, "Co": 0.067}}}, "ground_state": {"method": "r²SCAN", "program": "dft", "energy_above_hull_meV_per_atom": 69, "magnetic_order": "antiferromagnetic"}, "notes_on_the_results": {"notes": ["In the calculated order, spins are parallel out to 2.46 Å, and opposed in all of the Fe1–Fe1 pairs at 2.66 Å and in none of the Co–Fe1 pairs at 2.80 Å. An element's sites are numbered as they come in the structure. The real crystal's pattern can be another.", "Spin–orbit coupling is added to the collinear state by second variation. In r²SCAN the spin moments within atomic spheres are Fe1 ±1.85, Fe2 ±2.94, Co ±1.85 μB. The magnetic atoms are taken to be those of Fe1, Fe2 and Co.", "The spins lie in the plane at right angles to c. Along c they cost 0.157 meV per magnetic atom more, so K = −1.88 MJ/m³, to within about 0.03 from the k-points and how they are summed.", "In meV per magnetic atom, the energy along a less that along c is made of −0.019 from spin–orbit coupling in second variation with smearing, −0.005 from removing the smearing and −0.133 from the dipolar fields between the atoms (without a sample's shape). Half the change in each element's spin–orbit energy is Fe −0.002, Co −0.019, Si +0.002. That splits what two elements cause together equally between them, and would add up to the first part if second order were exact.", "Orbital moments are means over a site's atoms, projected on orthogonalised (Löwdin) atomic orbitals, in second variation, and positive where parallel to the atom's spin.", "The dipolar part is summed over the spin density of the run without spin–orbit coupling. It leaves out each atom's field on itself, taking an atom to be all the points that lie nearest to it. With touching spheres as the atoms, it would be −0.132 meV per magnetic atom, in place of −0.133.", "In its projected form, r²SCAN sees the spin density only along the direction that is being tested, so a tilt of the spins away from that direction has no exchange field.", "The finest k-mesh has 4,056 points. The directions' energies are summed on it by tetrahedra, which have no smearing but converge more slowly with the k-mesh. The density, the spin and orbital moments and the elements' shares have a Gaussian smearing of 0.1 eV. The PAW data and the cutoff, of 561 eV, are the defaults of the DFT code.", "The remaining notes are on the crystal's structure and ground state.", "Against the structure on which the magnetic orders were first compared, the lowest one's relaxation strains the crystal by up to 2.4%."]}, "run_times": {"this_property": ["r²SCAN single point (12 atoms, 507 k-points, spin-polarised): 23 s on 4 vCPUs (Intel Xeon).", "NumPy and SciPy, dipolar sum over the spin density: 4 s on 4 vCPUs (Intel Xeon).", "r²SCAN single point with force-theorem magnetic anisotropy, continued from the converged state (12 atoms, 507 k-points, 4,056-point k-mesh for the non-self-consistent bands, spin-polarised): 8.0 min on 4 vCPUs (Intel Xeon).", "Together these used 34 vCPU-minutes."]}}